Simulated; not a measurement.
{"reaction": "[Mg(C₂H₄NO₂)(H₂O)₄]⁺ ⇌ [Mg(C₂H₄NO₂)(OH)(H₂O)₃] + H⁺", "what": "Loss of a proton from Mg(II) with 1 × glycinate, at a net charge of +1", "ligand": {"name": "glycinate", "as_a_neutral_molecule": "C₂H₅NO₂", "SMILES_without_its_movable_protons,_and_with_its_donors_numbered": "[NH2:1]CC([O-:2])=[O:3]"}, "about": "An equilibrium in water at 25 °C and infinite dilution, of the sort that decides what wet etches, cleans and polishes dissolve and keep in solution. A complex here has one central atom, and is given in its lowest form found, with whatever number of bound waters that has. Ions and ligands are crossed to fill series, so many of these species would really precipitate, polymerise or react further, or form too slowly to be seen, and none of that is considered.", "series": ["Loss of a proton from M(II) with 1 × glycinate, at a net charge of +1", "Loss of a proton from Mg(II) with 1 × L, at a net charge of +1", "Loss of a proton from Mg(II) with n × glycinate, at a net charge of +2 − n", "Loss of a proton from Mg(II) with 1 × glycinate, at a net charge of q"], "method": {"solvent": "There are two models of the water, both inside a continuum. The fuller one gives each solute 12 explicit outer waters, beyond any that are bound to its centre. The other has no outer waters. The continuum has no hydrogen bonds, and hydrates small or highly charged ions too weakly, so without outer waters a reaction that neutralises charge is often too favourable by many powers of ten.", "structures": "The learned potential OrbMol-v2, with a cheap continuum and corrections from DFT, searched the number of bound waters, the donors, the protons' places, the shape and the conformation. The lowest forms were then relaxed in B3LYP-D4 by PySCF, in C-PCM water with SMD's radii, with def2-SVP on H to F, def2-TZVP on heavier atoms (less the main groups' f functions), and diffuse functions on N, chalcogens and halogens. They were ranked by their free energy in ωB97M-V, the main method, less 8 kJ/mol for each bound water, which is our estimate of its gain from outer waters. The lowest was given outer waters, as were any close second and any likely form with one or two more bound waters, which may last only among outer ones. The lowest of those was then taken, by that method and the potential's vibrations, or by DFT's own where those were in doubt. It's used in every method. The model with no outer waters uses the form from which that cluster was begun, which needn't be its own lowest. Except under its clusters, a species is described below as it is with no outer waters.", "outer_waters": "The learned potential searched about 250 arrangements of the outer waters on that form, and B3LYP-D4 relaxed the whole of the likeliest cluster in which the solute keeps its protons and ligands. Its vibrations are from one-sided differences of DFT's forces, less the potential's estimate of their anharmonic error. A solute X has the chemical potential of X(H₂O)₁₂, less that of (H₂O)₁₂ at a twelfth of the liquid's concentration. One minimum so stands for the liquid's many arrangements. Bound waters may come off as it relaxes, which leaves more than 12 outer ones, and those further ones are subtracted at water's own chemical potential. The solute's conformation isn't searched again among the waters, so it may keep an inner hydrogen bond that they would really open. A free ligand, or an ion with only water's ligands, usually has the mean of two or three independent searches. Any CCSD(T) value with outer waters is ωB97M-V's, plus what CCSD(T) changes in the reaction without them, in which each proton is for this counted as H₃O⁺ less H₂O. There is none if a species has another form among the waters.", "free_energies": "All methods share the terms for nuclear motion: a rigid rotor with B3LYP-D4's unscaled harmonic vibrations, from differences of its forces, with Grimme's free-rotor entropy for modes under about 100 cm⁻¹. Small imaginary wavenumbers, which waters' nearly free turns often give, count as real. The terms include the spin's multiplicity and the symmetry number, which for a complex and its clusters is that of its donors on the nearest ideal polyhedron, halved if it's chiral and its ligand isn't. A linear complex has the whole molecule's, if that is larger. Other forms, conformers and orbital degeneracy aren't counted. Solutes are at 1 mol/L, and water is the pure liquid.", "energies": "Final energies are single points by PySCF, in the def2-TZVPD basis with density fitting, in SMD's continuum of water at 25 °C, with SMD18's radii for Br and I and at least 2 Å for each metal. Elements past Kr have def2's scalar-relativistic core potentials, and there is no other relativity, no spin–orbit coupling and no counterpoise correction. The second continuum is C-PCM, with 1.2 times the van der Waals radii (1.32 Å for H, and at least 2.4 Å for metals) and no surface tensions. The values in a vacuum are on the same structures. There most ions with two or more negative charges don't bind their last electrons, which only the basis holds in.", "water": "With outer waters, a water molecule's chemical potential is the step from (H₂O)₁₂ to (H₂O)₁₃, by the means of about 16 searches of each. Without them, it's that of one molecule in the continuum, at 55.34 mol/L.", "protons": "With outer waters, the proton's chemical potential is calculated, as the step from (H₂O)₁₂ to H⁺(H₂O)₁₂. Without them it isn't calculated: its hydration free energy is −1112.5 kJ/mol, which Tissandier and colleagues derived from measurements (as given by Kelly, Cramer and Truhlar, J. Phys. Chem. B 111, 408).", "properties": "Charges, spins and Wiberg's bond orders are of ωB97M-V's orbitals in SMD, in intrinsic atomic orbitals that are built on the free atoms' Hartree–Fock orbitals. The frontier levels are that calculation's too, where the lowest empty one is often a diffuse state, and the dipole is about the centre of mass.", "tests": "Of 464 species that were searched again with twice the starts, 13 came out over 14 kJ/mol lower with outer waters, which is 2.5 powers of ten in a constant, and 13 as much higher. The largest fall was 25 kJ/mol. Of 925 searches of outer waters on ions that had several, 1 ended over 25 kJ/mol above their middle one, or the lower of two. Such a stray is left out, but wouldn't be noticed in a complex with a ligand, which nearly always has only one. In 189 reactions with no outer waters, ωB97M-V/def2-QZVPPD was 2.9 kJ/mol from the main method on average (4.2% of their free energies' mean size). In 189 reactions with no outer waters, ωB97M-V by Psi4 was 0.9 kJ/mol from the main method on average (1.3% of their free energies' mean size).", "runs": "The runs below include those on rival forms, whose warnings needn't apply to the forms that are used."}, "results": [{"model": "with 12 outer waters", "equation": "[Mg(C₂H₄NO₂)(H₂O)₄]⁺ ⇌ [Mg(C₂H₄NO₂)(OH)(H₂O)₃] + H⁺", "known_error": "Against 183 pKa values of complexes and oxoacids that were measured, or follow from measured constants, ωB97M-V's values with 12 outer waters were 1.6 powers of ten off on average (26% of their mean size), with a mean error of −0.3. The other methods' average misses were: PBE0-D3(BJ) 2.2, r²SCAN-D4 2.6, CCSD(T) 2.1 (on 81). Between like-charged cases that differ only in the ion or the ligand, the 1548 changes were off by 55% of their measured mean size, and 90% of the 1221 of a power of ten or more had the right sign. Within one oxidation state, the 563 changes were off by 80% of their measured mean size, and 85% of the 362 of a power of ten or more had the right sign. The check of ωB97M-V, whose marks were 2 powers of ten, 50% and 85%, was missed. For the 50 with this case's charges, the mean error was −0.1, with a standard deviation of 2.5. For the 5 with this ion, the mean error was −1.9, with a standard deviation of 2.0. Too few have this ligand to give an error for those.", "scatter": "Independent searches of one solute's outer waters scatter by about 6 kJ/mol, which here is a standard deviation of about 1.4 in the value.", "pKa": {"ωB97M-V": 10.0, "PBE0-D3(BJ)": 8.8, "r²SCAN-D4": 8.4}, "agreement": "The 3 methods agree in sign, and span 1.6, or 16% of ωB97M-V's value. They share the structures and the model of the water, whose errors aren't in that spread."}, {"model": "with no outer waters", "equation": "[Mg(C₂H₄NO₂)(H₂O)₄]⁺ ⇌ [Mg(C₂H₄NO₂)(OH)(H₂O)₃] + H⁺", "known_error": "Against 184 pKa values of complexes and oxoacids that were measured, or follow from measured constants, ωB97M-V's values with no outer waters were 3.7 powers of ten off on average (61% of their mean size), with a mean error of −1.6. The other methods' average misses were: PBE0-D3(BJ) 3.7, r²SCAN-D4 3.6, LC-ωPBE-D3(BJ) 3.8, CCSD(T) 4.3 (on 98). Between like-charged cases that differ only in the ion or the ligand, the 1583 changes were off by 91% of their measured mean size, and 87% of the 1256 of a power of ten or more had the right sign. Within one oxidation state, the 564 changes were off by 118% of their measured mean size, and 85% of the 363 of a power of ten or more had the right sign. The check of ωB97M-V, whose marks were 2 powers of ten, 50% and 85%, was missed. For the 50 with this case's charges, the mean error was −2.6, with a standard deviation of 3.1. For the 5 with this ion, the mean error was −0.4, with a standard deviation of 2.3. Too few have this ligand to give an error for those.", "pKa": {"ωB97M-V": 12.8, "PBE0-D3(BJ)": 15.5, "r²SCAN-D4": 14.2, "LC-ωPBE-D3(BJ)": 15.7}, "agreement": "The 4 methods agree in sign, and span 2.9, or 23% of ωB97M-V's value. They share the structures and the model of the water, whose errors aren't in that spread.", "in_another_continuum": {"ωB97M-V in C-PCM": 12.4}}], "free_energy's_parts_kJ_per_mol": {"ωB97M-V energy in a vacuum": 978.4, "ωB97M-V SMD solvation": 256.7, "the protons' cited hydration": -1112.5, "B3LYP-D4 nuclear motion, with spin and symmetry": -49.6, "total with no outer waters": 73.0, "ωB97M-V change to the model with outer waters": -16.0, "total with 12 outer waters": 57.0}, "second_search": {"about": "The species were searched again, with twice the starts and other random numbers, and their outer waters once more. The record's other values are the first search's.", "equation": "[Mg(C₂H₄NO₂)(H₂O)₄]⁺ ⇌ [Mg(C₂H₄NO₂)(OH)(H₂O)₃] + H⁺", "ωB97M-V's pKa": {"with 12 outer waters": 9.0, "with no outer waters": 13.0}, "ωB97M-V_free_energy_above_the_first_search's_form_with_no_outer_waters_kJ_per_mol": {"[Mg(C₂H₄NO₂)(H₂O)₄]⁺": -0.6, "[Mg(C₂H₄NO₂)(OH)(H₂O)₃]": 0.4}}, "species": [{"species": "[Mg(C₂H₄NO₂)(H₂O)₄]⁺", "spin": "singlet", "coordination_number": 6, "shape": "octahedral", "opposite_each_other": ["H₂O and H₂O", "H₂O and amine N of C₂H₄NO₂", "H₂O and carboxyl O of C₂H₄NO₂"], "bonds_to_the_centre": [{"donor": "carboxyl O of C₂H₄NO₂", "B3LYP-D4_lengths_Å": [2.036], "ωB97M-V_bond_orders": [0.11]}, {"donor": "amine N of C₂H₄NO₂", "B3LYP-D4_lengths_Å": [2.181], "ωB97M-V_bond_orders": [0.1]}, {"donor": "H₂O", "B3LYP-D4_lengths_Å": [2.09, 2.091, 2.107, 2.108], "ωB97M-V_bond_orders": [0.09, 0.09, 0.09, 0.09]}], "ωB97M-V_charges_e": {"Mg": 1.65, "C₂H₄NO₂": -0.87, "H₂O, on average": 0.05}, "most_positive_proton": {"on": "O", "ωB97M-V_charge_e": 0.435, "B3LYP-D4_bond_length_Å": 0.971}, "ωB97M-V_levels_eV": {"highest filled": -9.96, "lowest empty": 0.453}, "ωB97M-V_dipole_D": 21.77, "ωB97M-V_SMD_solvation_energy_kJ_per_mol": -435.7, "B3LYP-D4_zero_point_energy_kJ_per_mol": 438.0, "symmetry_number": 1, "searched": {"relaxations by the learned potential": 352, "constitutions ranked by DFT": 50, "forms that DFT began to relax": 12}, "other_forms": [{"form": "[Mg(C₂H₄NO₂)(H₂O)₅]⁺", "spin": "singlet", "shape": "octahedral", "donors": {"carboxyl O of C₂H₄NO₂": 1, "H₂O": 5}, "free_energy_above_it_with_no_outer_waters_kJ_per_mol": {"ωB97M-V": 20.8, "PBE0-D3(BJ)": 19.4, "r²SCAN-D4": 12.8, "LC-ωPBE-D3(BJ)": 26.2}}, {"form": "[Mg(C₂H₄NO₂)(H₂O)₃]⁺", "spin": "singlet", "shape": "trigonal bipyramidal", "donors": {"amine N of C₂H₄NO₂": 1, "carboxyl O of C₂H₄NO₂": 1, "H₂O": 3}, "free_energy_above_it_with_no_outer_waters_kJ_per_mol": {"ωB97M-V": 13.9, "PBE0-D3(BJ)": 10.9, "r²SCAN-D4": 15.5, "LC-ωPBE-D3(BJ)": 10.6}}], "B3LYP-D4_harmonic_wavenumbers_cm⁻¹": "56 68 80 83 91 117 123 129 137 145 149 154 158 182 234 239 252 276 279 287 298 367 382 394 424 470 485 493 509 520 543 586 717 910 930 1036 1077 1160 1316 1355 1403 1440 1578 1578 1578 1588 1594 1618 3062 3116 3491 3559 3762 3764 3764 3766 3834 3839 3839 3842", "B3LYP-D4_atoms_Å": "Mg 0.000 0.000 0.000; N -1.463 0.802 1.405; C -2.788 0.309 0.993; C -2.831 -0.060 -0.495; O -1.709 -0.210 -1.087; O -3.945 -0.225 -1.032; H -1.434 1.822 1.336; H -1.298 0.586 2.390; H -3.598 1.021 1.210; H -3.014 -0.616 1.547; O 1.257 -0.819 -1.455; O 0.356 1.896 -0.848; O -0.220 -1.938 0.799; O 1.590 0.308 1.323; H 0.543 -2.405 1.175; H 1.562 1.060 1.936; H 1.694 -1.674 -1.315; H -0.072 2.111 -1.692; H 1.260 2.238 -0.919; H -0.697 -2.599 0.273; H 1.897 -0.268 -1.932; H 2.495 0.291 0.975", "forms_compared_with_outer_waters": {"about": "Each is from its own search, and as DFT left it. Their free energies are by ωB97M-V and the learned potential's vibrations, and are unsure by about 10 kJ/mol. ", "forms": [{"form": "[Mg(C₂H₄NO₂)(H₂O)₄]⁺", "spin": "singlet", "shape": "octahedral", "donors": {"amine N of C₂H₄NO₂": 1, "carboxyl O of C₂H₄NO₂": 1, "H₂O": 4}, "free_energy_kJ_per_mol": 0}, {"form": "[Mg(C₂H₄NO₂)(H₂O)₅]⁺", "spin": "singlet", "shape": "octahedral", "donors": {"carboxyl O of C₂H₄NO₂": 1, "H₂O": 5}, "free_energy_kJ_per_mol": 24}]}, "its_clusters_with_outer_waters": [{"hydrogen_bonds_given_to_the_outer_waters": 8, "hydrogen_bonds_taken_from_them": 4, "ωB97M-V_charge_on_them_e": 0.27, "B3LYP-D4_bonds_to_the_centre_Å": {"carboxyl O of C₂H₄NO₂": [2.07], "amine N of C₂H₄NO₂": [2.197], "H₂O": [2.07, 2.09, 2.114, 2.133]}, "ωB97M-V_chemical_potential_less_that_with_no_outer_waters_kJ_per_mol": -22.9}], "the_first_cluster's_B3LYP-D4_atoms_Å": "Mg 0.000 0.000 0.000; N -1.404 0.474 1.621; C -2.696 0.835 1.023; C -2.875 0.237 -0.372; O -1.827 -0.205 -0.952; O -4.018 0.246 -0.878; H -1.082 1.221 2.238; H -1.512 -0.349 2.216; H -2.744 1.928 0.891; H -3.557 0.548 1.646; O 1.098 -0.398 -1.709; O 0.050 2.043 -0.540; O -0.049 -2.084 0.451; O 1.661 0.218 1.250; H 0.812 -2.544 0.306; H 1.489 0.066 2.217; H 1.082 -1.297 -2.107; H -0.169 2.218 -1.490; H 0.920 2.462 -0.380; H -0.681 -2.587 -0.119; H 2.015 -0.049 -1.787; H 2.449 -0.345 1.015; O -3.904 -3.415 -2.416; H -4.015 -4.033 -3.155; H -4.071 -2.514 -2.803; O 3.797 -1.198 0.411; H 3.349 -2.012 0.087; H 3.914 -0.635 -0.383; O 1.029 -0.271 3.830; H 0.467 -1.075 3.688; H 1.770 -0.570 4.378; O -0.599 -2.358 3.135; H -0.379 -3.246 3.455; H -0.410 -2.371 2.165; O -1.456 -3.643 -1.314; H -1.420 -4.566 -1.020; H -2.355 -3.532 -1.727; O -0.625 2.425 -3.167; H -0.918 1.525 -3.450; H 0.154 2.619 -3.711; O -1.579 -0.135 -3.632; H -1.664 -0.248 -2.648; H -0.904 -0.776 -3.902; O 0.836 -2.972 -2.633; H 0.905 -3.281 -3.548; H -0.049 -3.261 -2.298; O 3.617 0.709 -1.634; H 3.437 1.501 -1.075; H 4.144 1.016 -2.387; O -4.291 -0.891 -3.330; H -3.418 -0.680 -3.721; H -4.236 -0.451 -2.441; O 2.266 -3.367 -0.342; H 2.457 -4.287 -0.106; H 1.906 -3.384 -1.260; O 2.693 2.532 0.205; H 3.148 3.190 0.752; H 2.427 1.798 0.808"}, {"species": "[Mg(C₂H₄NO₂)(OH)(H₂O)₃]", "spin": "singlet", "coordination_number": 6, "shape": "octahedral", "opposite_each_other": ["H₂O and H₂O", "H₂O and amine N of C₂H₄NO₂", "OH and carboxyl O of C₂H₄NO₂"], "bonds_to_the_centre": [{"donor": "carboxyl O of C₂H₄NO₂", "B3LYP-D4_lengths_Å": [2.051], "ωB97M-V_bond_orders": [0.1]}, {"donor": "amine N of C₂H₄NO₂", "B3LYP-D4_lengths_Å": [2.199], "ωB97M-V_bond_orders": [0.1]}, {"donor": "OH", "B3LYP-D4_lengths_Å": [1.987], "ωB97M-V_bond_orders": [0.13]}, {"donor": "H₂O", "B3LYP-D4_lengths_Å": [2.122, 2.126, 2.223], "ωB97M-V_bond_orders": [0.09, 0.09, 0.06]}], "ωB97M-V_charges_e": {"Mg": 1.64, "C₂H₄NO₂": -0.87, "H₂O, on average": 0.02, "OH": -0.84}, "most_positive_proton": {"on": "O", "ωB97M-V_charge_e": 0.43, "B3LYP-D4_bond_length_Å": 0.97}, "ωB97M-V_levels_eV": {"highest filled": -9.845, "lowest empty": 0.599}, "ωB97M-V_dipole_D": 9.76, "ωB97M-V_SMD_solvation_energy_kJ_per_mol": -179.0, "B3LYP-D4_zero_point_energy_kJ_per_mol": 404.6, "symmetry_number": 1, "searched": {"relaxations by the learned potential": 176, "constitutions ranked by DFT": 30, "forms that DFT began to relax": 9}, "other_forms": [{"form": "[Mg(C₂H₄NO₂)(OH)(H₂O)₂]", "spin": "singlet", "shape": "trigonal bipyramidal", "donors": {"amine N of C₂H₄NO₂": 1, "carboxyl O of C₂H₄NO₂": 1, "H₂O": 2, "OH": 1}, "free_energy_above_it_with_no_outer_waters_kJ_per_mol": {"ωB97M-V": -1.9, "PBE0-D3(BJ)": -3.2, "r²SCAN-D4": 1.6, "LC-ωPBE-D3(BJ)": -4.7}}, {"form": "[Mg(C₂H₄NO₂)(OH)(H₂O)₄]", "spin": "singlet", "shape": "octahedral", "donors": {"carboxyl O of C₂H₄NO₂": 1, "H₂O": 4, "OH": 1}, "free_energy_above_it_with_no_outer_waters_kJ_per_mol": {"ωB97M-V": 17.3, "PBE0-D3(BJ)": 18.0, "r²SCAN-D4": 11.3, "LC-ωPBE-D3(BJ)": 23.2}}], "B3LYP-D4_harmonic_wavenumbers_cm⁻¹": "47 57 64 79 86 110 119 128 137 144 148 174 199 213 238 266 284 306 326 346 369 400 439 448 453 467 480 509 539 584 714 730 909 924 1025 1081 1158 1314 1352 1404 1441 1562 1574 1580 1594 1613 3058 3112 3431 3494 3564 3762 3766 3812 3837 3839 3840", "B3LYP-D4_atoms_Å": "Mg 0.000 0.000 0.000; N 0.604 1.871 -0.985; C 1.993 1.721 -1.443; C 2.748 0.646 -0.651; O 2.043 -0.169 0.033; O 3.993 0.607 -0.742; H 0.543 2.617 -0.288; H 0.003 2.160 -1.758; H 1.992 1.386 -2.493; H 2.565 2.661 -1.406; O -0.251 -0.898 -2.019; O -1.972 0.032 -0.245; O 0.010 0.938 1.907; O -0.066 -1.946 0.841; H -0.753 0.795 2.489; H -1.196 -0.733 -1.786; H -2.416 0.885 -0.323; H 0.670 -2.228 1.407; H 0.790 0.830 2.474; H -0.165 -1.859 -2.108; H -0.871 -2.208 1.315", "forms_compared_with_outer_waters": {"about": "Each is from its own search, and as DFT left it. Their free energies are by ωB97M-V and the learned potential's vibrations, and are unsure by about 10 kJ/mol. ", "forms": [{"form": "[Mg(C₂H₄NO₂)(OH)(H₂O)₃]", "spin": "singlet", "shape": "octahedral", "donors": {"amine N of C₂H₄NO₂": 1, "carboxyl O of C₂H₄NO₂": 1, "H₂O": 3, "OH": 1}, "free_energy_kJ_per_mol": 0}, {"form": "[Mg(C₂H₄NO₂)(OH)(H₂O)₄]", "spin": "singlet", "shape": "octahedral", "donors": {"carboxyl O of C₂H₄NO₂": 1, "H₂O": 4, "OH": 1}, "free_energy_kJ_per_mol": 15}]}, "its_clusters_with_outer_waters": [{"hydrogen_bonds_given_to_the_outer_waters": 8, "hydrogen_bonds_taken_from_them": 6, "ωB97M-V_charge_on_them_e": -0.1, "B3LYP-D4_bonds_to_the_centre_Å": {"carboxyl O of C₂H₄NO₂": [2.089], "amine N of C₂H₄NO₂": [2.213], "OH": [2.025], "H₂O": [2.079, 2.131, 2.149]}, "ωB97M-V_chemical_potential_less_that_with_no_outer_waters_kJ_per_mol": -46.0}], "the_first_cluster's_B3LYP-D4_atoms_Å": "Mg 0.000 0.000 0.000; N 0.753 1.504 -1.438; C 2.201 1.355 -1.609; C 2.839 0.543 -0.484; O 2.068 -0.144 0.254; O 4.091 0.574 -0.358; H 0.542 2.430 -1.059; H 0.276 1.431 -2.341; H 2.413 0.797 -2.536; H 2.730 2.317 -1.690; O 0.188 -1.491 -1.511; O -1.947 0.363 -0.424; O 0.045 1.419 1.613; O -0.332 -1.499 1.402; H -0.792 1.445 2.143; H -0.638 -1.632 -2.015; H -2.099 1.301 -0.609; H 0.235 -1.683 2.182; H 0.764 1.226 2.274; H 0.530 -2.375 -1.230; H -1.155 -2.035 1.496; O -0.721 0.903 -4.137; H -1.344 0.279 -3.694; H -1.279 1.627 -4.454; O -2.738 -2.795 1.568; H -2.928 -3.168 2.442; H -3.209 -1.922 1.548; O 1.945 0.828 3.451; H 2.848 0.939 3.073; H 1.832 -0.144 3.541; O 5.511 -1.719 0.344; H 5.043 -0.882 0.111; H 6.133 -1.467 1.044; O -3.635 -0.250 1.383; H -2.994 0.006 0.612; H -4.530 -0.027 1.087; O 1.356 -3.817 -0.628; H 1.975 -3.438 0.044; H 0.735 -4.359 -0.119; O 2.968 -2.503 1.178; H 2.650 -1.614 0.868; H 3.935 -2.453 1.010; O -2.235 -0.872 -2.674; H -2.238 -0.379 -1.780; H -3.132 -1.204 -2.821; O -2.290 1.444 3.050; H -2.865 0.823 2.535; H -2.157 1.013 3.908; O 1.533 -1.939 3.401; H 1.460 -2.597 4.108; H 2.185 -2.293 2.748; O 0.613 3.926 0.612; H 0.375 3.061 1.024; H -0.140 4.505 0.803; O 4.502 1.070 2.375; H 4.859 1.969 2.440; H 4.424 0.897 1.410"}], "run_times": ["a search by a learned potential (OrbMol-v2, with a cheap continuum), with single points by B3LYP-D4 in C-PCM water in PySCF, 2 runs (3 to 25 atoms): 18 to 461 s each on 8 vCPUs (AMD EPYC).", "relaxation of the likeliest forms by B3LYP-D4 in C-PCM water, in PySCF, 6 runs (19 to 25 atoms): 94 to 1,440 s each on 8 vCPUs (AMD EPYC, Intel Xeon).", "a search by a learned potential (OrbMol-v2, with a cheap continuum), with single points and forces by B3LYP-D4 in C-PCM water in PySCF, 2 runs (24 to 25 atoms): 623 to 761 s each on 8 vCPUs (AMD EPYC).", "relaxation of the likeliest forms by B3LYP-D4 in C-PCM water, in PySCF (3 atoms): 17 s on 4 vCPUs (AMD EPYC).", "vibrations by B3LYP-D4 in C-PCM water, in PySCF (3 atoms): 5 s on 4 vCPUs (AMD EPYC).", "def2-TZVPD single points in PySCF, in four functionals in SMD water, and in ωB97M-V also in C-PCM and a vacuum, 19 runs (3 to 25 atoms): 11 to 1,060 s each on 4 vCPUs (AMD EPYC, Intel Xeon).", "vibrations by B3LYP-D4 in C-PCM water, in PySCF, 13 runs (18 to 25 atoms): 163 to 742 s each on 16 vCPUs (AMD EPYC, Intel Xeon).", "a search of outer waters by a learned potential (OrbMol-v2, with a cheap continuum), 8 runs (54 to 61 atoms): 638 to 1,466 s each on 32 vCPUs (AMD EPYC, Intel Xeon).", "relaxation with outer waters by B3LYP-D4 in C-PCM water, in PySCF, 8 runs (54 to 61 atoms): 650 to 1,118 s each on 16 vCPUs (AMD EPYC, Intel Xeon).", "def2-TZVPD single points in PySCF, in three functionals in SMD water, 7 runs (57 to 61 atoms): 700 to 947 s each on 32 vCPUs (AMD EPYC, Intel Xeon).", "vibrations with outer waters by B3LYP-D4 in C-PCM water, in PySCF, 10 runs (57 to 58 atoms): 1,483 to 3,919 s each on 32 vCPUs (AMD EPYC).", "a search by a learned potential (OrbMol-v2, with a cheap continuum), with single points and forces by B3LYP-D4 in C-PCM water in PySCF, 2 runs (24 to 28 atoms): 575 to 682 s each on 16 vCPUs (AMD EPYC).", "def2-TZVPD single points in PySCF, in three functionals in SMD water (54 atoms): 1,630 s on 16 vCPUs (Intel Xeon)."]}